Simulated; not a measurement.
{"formula": "Pb3Zr2TiO9", "space_group": "Cm", "property": "Pockels effect", "method": {"name": "r²SCAN perturbation theory for χ⁽²⁾, the Raman tensors, the Born charges and the vibrations at Γ, in a clamped cell at 0 K and at low optical frequency", "program": "The DFT code, with our own scripts for combining those by Veithen, Gonze and Ghosez's formula", "known_error": "In our tests on ten bulk crystals with gaps over 1.5 eV in r²SCAN, a main entry was typically 16% from the measured one and 0.6 to 1.3 times it, but three or four times off against films of AlN and GaN, and other entries were rougher."}, "notes": ["r is in Voigt's notation, with x, y and z along a, b and c. Symmetry gives the entries that aren't listed, and all change sign in the inverted crystal.", "Each largest value is over all polarisations of the light and directions of the field. The field's sense, which isn't given, is the one that makes r positive, and its parts' signs follow that.", "A field E changes the refractive index n by −n³rE/2.", "The electrons' and the ions' parts are given for the six largest entries only.", "Where a cation has a lone pair, as Pb, Bi and Sn can, r²SCAN can greatly overstate the polar distortion, as it did in PbTiO₃ and Sn₂P₂S₆.", "The values leave out spin–orbit coupling.", "The remaining notes are on the crystal's structure and ground state.", "In a wide-gap oxide of Ti, V, Nb, Ta, Mo or W, the gap in r²SCAN is typically 0 to 15% below the measured edge of absorption, by our tests.", "With spin–orbit coupling a gap in r²SCAN is usually too narrow, so it needn't be nearer the real one than the gap without."], "structure": {"cell": {"a": 5.765, "b": 17.286, "c": 4.225, "beta": 90.87}, "sites": [["Pb", "2a", 0, 0, 0], ["Pb", "4b", -0.0113, 0.3424, -0.0102], ["Zr", "4b", 0.0229, 0.166, 0.4331], ["Ti", "2a", 0.5265, 0, 0.453], ["O", "2a", 0.5393, 0, 0.8726], ["O", "4b", 0.0571, 0.1599, 0.9064], ["O", "4b", 0.2774, 0.4212, 0.3702], ["O", "4b", 0.3041, 0.2434, 0.3782], ["O", "4b", 0.299, 0.0799, 0.3712]], "relaxed_in": "r²SCAN", "starting_structure": "a calculated one from the Materials Project"}, "values": {"largest_r_pm_per_V": 30.2, "largest_n3r_pm_per_V": 397, "largest_n3r_over_the_permittivity_along_the_field_pm_per_V": 6.63, "of_the_largest_r": {"light_polarised": "at θ = 59° from z and φ = 180° from x", "field": "at θ = 84° from z and φ = 0° from x", "electrons_part_pm_per_V": 1.1, "ions_part_pm_per_V": 29.1, "clamped_permittivity_along_the_field": 144.0, "vibrations_that_give_most": [{"frequency_cm-1": 29, "part_pm_per_V": 14.3, "kinetic_energy": "86% on Pb"}, {"frequency_cm-1": 66, "part_pm_per_V": 3.99, "kinetic_energy": "78% on Pb and 16% on O"}, {"frequency_cm-1": 230, "part_pm_per_V": 3.63, "kinetic_energy": "67% on O, 17% on Ti and 14% on Zr"}]}, "of_the_largest_n3r_over_the_permittivity": {"light_polarised": "at θ = 60° from z and φ = 180° from x", "field": "at θ = 37° from z and φ = 180° from x", "refractive_index": 2.36, "r_pm_per_V": 15.4, "electrons_part_pm_per_V": 1.26, "ions_part_pm_per_V": 14.2, "clamped_permittivity_along_the_field": 30.6, "vibrations_that_give_most": [{"frequency_cm-1": 29, "part_pm_per_V": 3.83, "kinetic_energy": "86% on Pb"}, {"frequency_cm-1": 230, "part_pm_per_V": 2.17, "kinetic_energy": "67% on O, 17% on Ti and 14% on Zr"}]}, "r_pm_per_V": {"r11": -18.7, "r51": 18.7, "r42": 13.5, "r23": 8.07, "r33": 5.86, "r53": 5.05, "r21": 3.51, "r62": -2.98, "r31": 0.81, "r13": -0.42}, "electrons_parts_pm_per_V": {"r11": -0.58, "r51": 0.81, "r42": 0.96, "r23": 0.93, "r33": 0.03, "r53": -0.13}, "ions_parts_pm_per_V": {"r11": -18.1, "r51": 17.8, "r42": 12.6, "r23": 7.14, "r33": 5.83, "r53": 5.18}, "refractive_indices_for_light_polarised": {"at θ = 31° from z and φ = 180° from x": 2.345, "along b": 2.41, "at θ = 59° from z and φ = 0° from x": 2.416}}, "ground_state": {"method": "r²SCAN", "program": "dft", "energy_above_hull_meV_per_atom": 27, "magnetic_order": "none"}, "notes_on_the_results": {"notes": ["The electrons' response keeps r²SCAN's own gap, which is about 3.3 eV on its k-mesh, though a mesh can miss the band edges. The cell is clamped, as above its acoustic resonances, so the part that a piezoelectric strain adds is left out.", "An assumed error of 0.06 eV/Å² in the force constants could change the largest r by about 3.21 pm/V.", "The product n³r is largest for about the same light and field as r."]}, "run_times": {"this_property": ["r²SCAN DFPT Raman tensors and χ⁽²⁾ with their ground state (15 atoms, 36 k-points, 80-point k-mesh for the density and further k-points of its own for the field's response): 2.4 min on 16 vCPUs (AMD EPYC).", "r²SCAN DFPT Γ-point phonons, permittivity and Born charges with their ground state (15 atoms, 48 k-points, further k-points of its own for the field's response): 49 s on 16 vCPUs (AMD EPYC).", "r²SCAN DFPT Γ-point phonons with their ground state (15 atoms, 200 k-points): 2.0 min on 16 vCPUs (AMD EPYC).", "Together these used 83 vCPU-minutes."]}}